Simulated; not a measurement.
{"formula": "Tl3Mn3VS8", "space_group": "R-3m", "property": "magnetic ground state among collinear orders", "method": {"name": "r²SCAN", "program": "dft", "known_error": "On metals of V to Ni other than oxides and halides in our tests, it told rightly whether a magnet has a net moment or is an antiferromagnet in 82 of 96, made strong magnets' net moments 14% too large on average, and gave moments to 13 of 22 that have no magnetic order. Its competing phases and elements may have used any of our builds. Put on one zero, their energies agreed within 0.13 meV per atom in nine of ten, but about one magnetic run in fifty ended in another state."}, "notes": ["The moments are spins alone, and a site's is that within a sphere whose radius is about 0.4 of its atom's shortest bond.", "A label such as S1 counts that element's sites, in the structure's order.", "The values with spin–orbit coupling rest on a further run, with no atom moved and the spins started along c. All the others leave it out.", "The polarisation is averaged over about 0.1 eV.", "Without a U, r²SCAN can turn an insulating sulfide or selenide with moments into a metal, as r²SCAN did GaV₄S₈ in our tests, though most such metals had no gap in HSE06 either.", "r²SCAN can give a metal moments that are too large, or that the real one lacks, and can choose the wrong order."], "caution": "Some of these results are doubtful; see the notes after them.", "values": {"magnetic_order": "ferromagnetic", "kind_of_order_is_decided_in_this_method": true, "net_moment_μB_per_formula_unit": 13.0, "magnetisation_T": 0.47, "site_moments_μB": {"Mn": 3.68, "V": 1.69, "S1": -0.08, "S2": -0.11}, "spin_polarisation_at_fermi_level_percent": 100, "whole_band_gap_of_the_insulating_spin_eV": 0.75, "with_spin_orbit": {"sizes_of_spin_moments_μB": {"Mn": 3.67, "V": 1.68}, "net_spin_moment_μB_per_formula_unit": 12.97}, "without_it_on_the_same_k_points": {"sizes_of_spin_moments_μB": {"Mn": 3.68, "V": 1.69}, "net_spin_moment_μB_per_formula_unit": 13.0}, "list_of_orders": [{"order": "parallel spins", "energy_meV_per_magnetic_atom": 0}, {"order": "spins opposed in none of the Mn–Mn pairs at 3.56 Å, none of the Mn–V pairs at 3.56 Å and half of the Mn–Mn pairs at 7.63 Å", "energy_meV_per_magnetic_atom": 38}, {"order": "spins opposed in 2/3 of the Mn–Mn pairs at 3.56 Å, 1/3 of the Mn–V pairs at 3.56 Å and 2/3 of the Mn–Mn pairs at 7.63 Å", "energy_meV_per_magnetic_atom": 71}, {"order": "Mn opposed to V (spins opposed in none of the Mn–Mn pairs at 3.56 Å, all of the Mn–V pairs at 3.56 Å and none of the Mn–Mn pairs at 7.63 Å)", "energy_meV_per_magnetic_atom": 90}]}, "structure": {"cell": {"a": 7.119, "c": 22.03}, "sites": [["Tl", "9d", 0.5, 0, 0.5], ["Mn", "9e", 0.5, 0, 0], ["V", "3a", 0, 0, 0], ["S", "6c", 0, 0, 0.2745], ["S", "18h", 0.1659, 0.8341, 0.0598]], "relaxed_in": "r²SCAN", "starting_structure": "a calculated one from the Alexandria database"}, "ground_state": {"method": "r²SCAN", "program": "dft", "energy_above_hull_meV_per_atom": 46}, "notes_on_the_results": {"notes": ["By their coarse meshes of k-points, the list's energies can be several meV off.", "This is the lowest state found from ten collinear starts. The list's distances and energies, per Mn or V atom, are from rougher runs with fewer k-points, on the structure relaxed from parallel spins. With the two compared states relaxed and with the full k-points, the best other state of short period (spins opposed in 2/3 of the Mn–Mn pairs at 3.56 Å, 1/3 of Mn–V at 3.56 Å and 2/3 of Mn–Mn at 7.63 Å) lies 66 meV per Mn or V atom higher. An order that turns over less often, as with two layers up and two down, or unevenly, as with one spin in four, lies closer to parallel spins, at +34 meV per Mn or V atom with the full k-points, but isn't counted as the best other state. The list leaves out further states, from +79 up.", "The V ions lie on a symmetry axis and, by a rough count from the net moment, may have their d level partly filled, and no run started from a Jahn–Teller distortion that alternates from ion to ion. So r²SCAN could have missed a gap that needs such a distortion, or an order of the orbitals or charges.", "It is a half-metal, with its gap in the minority spin."]}}